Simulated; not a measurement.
{"series": "On fluorinated bixbyite In₂O₃(111), with 3.4 F per nm², M(CH₃)₃ hands one CH₃ to one In atom, and leaves with one of the surface's halogen atoms", "what_changes": "the central atom M", "about": "These values are gathered from the members' own records, and the series may have further members that aren't given here. A pair of members is compared in the methods that have both. The methods disagree on it if two put it in opposite orders, each by more than any stated margin, and it's otherwise too close to tell if one is within that margin. Signs are counted likewise. A percentage is null where the mean size is within the margin. Agreement between methods doesn't show that they're right.", "quantities": [{"quantity": "the barrier from the lowest earlier minimum on the surface to the saddle, in eV", "methods_and_checks": ["A model of a step in thermal atomic layer etching. Materials and reagents are varied systematically, so this pair needn't be a known or workable etch. A star marks what is bound to the surface. Each gas is the one written molecule, though some would condense or form dimers, as those of Al and Ga do strongly. Plane-wave PAW DFT on slabs in the DFT code, with no zero-point terms. A learned potential proposed the structures, r²SCAN+rVV10 converged them, and any other method is a single point on those. This sort missed our check against the temperatures at which chlorosilanes begin to exchange Cl for F on fluoride powders, which tests only an order. Over 14 cases, the path's highest point over the free reagent in r²SCAN+rVV10 put 16 of 22 like pairs (73%) in the measured order, where the mark was 75% and chance gives 50%. No other reagent or sort of surface was tested. Si(CH₃)₄, which doesn't react, lay above SiCl₄ on 5 of the 5 fluorides that have both values, where the mark was 5 of 6. No single step's measured barrier was found. RPBE has no dispersion term, so can put a state that dispersion binds, as it does a large adsorbed molecule, far too high. The methods' agreement is therefore also counted without it. A search with twice the effort and another seed led DFT to a highest saddle or a product over 0.1 eV lower in 8 of 28 repeated cases (by up to 1.19 eV), and to another sort of outcome in 3. On bare oxides alone, it found a lower one in 4 of 7. "], "members": [{"member": "Al", "note": "F* + Al(CH₃)₃ → CH₃* + AlF(CH₃)₂. Al goes to a bridging F that isn't bonded to that In atom. The Al–F bond is already made at the path's start, and its forming may have a barrier. In r²SCAN+rVV10 this path's own products lie 0.6 eV above the saddle. Its own record lists a doubt. It counts from the gas bound at another site.", "r²SCAN+rVV10": 1.41, "HSE06-D3(BJ)": 1.42, "rev-vdW-DF2": 1.25, "RPBE": 0.94}, {"member": "In", "note": "F* + In(CH₃)₃ → CH₃* + InF(CH₃)₂. In goes to a bridging F of the same In atom. The In–F bond is already made at the path's start, and its forming may have a barrier. The barrier counts from a state in which one of the gas's ligands is also bonded to another metal atom than the reacting one, and so includes its release from there. In r²SCAN+rVV10 this path's own products lie 1.0 eV above the saddle. No path was converged up to one of its minima, so a higher saddle may lie there. Its own record lists a doubt. It counts from the gas bound at another site.", "r²SCAN+rVV10": 0.99, "HSE06-D3(BJ)": 1.0, "rev-vdW-DF2": 0.87, "RPBE": 0.74}], "agreement": {"margin": 0.03, "all methods but RPBE": {"on_each_member's_sign": {"agree": 2, "disagree": 0}, "on_each_pair's_order": {"agree": 1, "disagree": 0}}, "all methods": {"on_each_member's_sign": {"agree": 2, "disagree": 0}, "on_each_pair's_order": {"agree": 1, "disagree": 0}}, "HSE06-D3(BJ) against r²SCAN+rVV10": {"on_each_member's_sign": {"agree": 2, "disagree": 0}, "on_each_pair's_order": {"agree": 1, "disagree": 0}, "mean_difference": 0.01, "mean_absolute_difference_as_percent_of_the_mean_size": 0.8, "mean_absolute_difference_in_changes_between_members_as_percent_of_their_mean_size": 0.0}, "rev-vdW-DF2 against r²SCAN+rVV10": {"on_each_member's_sign": {"agree": 2, "disagree": 0}, "on_each_pair's_order": {"agree": 1, "disagree": 0}, "mean_difference": -0.14, "mean_absolute_difference_as_percent_of_the_mean_size": 11.7, "mean_absolute_difference_in_changes_between_members_as_percent_of_their_mean_size": 9.5}, "RPBE against r²SCAN+rVV10": {"on_each_member's_sign": {"agree": 2, "disagree": 0}, "on_each_pair's_order": {"agree": 1, "disagree": 0}, "mean_difference": -0.36, "mean_absolute_difference_as_percent_of_the_mean_size": 30.0, "mean_absolute_difference_in_changes_between_members_as_percent_of_their_mean_size": 52.4}}}, {"quantity": "the largest rise on the whole way from the reactants to the products, any desorption included, in eV", "methods_and_checks": ["A model of a step in thermal atomic layer etching. Materials and reagents are varied systematically, so this pair needn't be a known or workable etch. A star marks what is bound to the surface. Each gas is the one written molecule, though some would condense or form dimers, as those of Al and Ga do strongly. Plane-wave PAW DFT on slabs in the DFT code, with no zero-point terms. A learned potential proposed the structures, r²SCAN+rVV10 converged them, and any other method is a single point on those. This sort missed our check against the temperatures at which chlorosilanes begin to exchange Cl for F on fluoride powders, which tests only an order. Over 14 cases, the path's highest point over the free reagent in r²SCAN+rVV10 put 16 of 22 like pairs (73%) in the measured order, where the mark was 75% and chance gives 50%. No other reagent or sort of surface was tested. Si(CH₃)₄, which doesn't react, lay above SiCl₄ on 5 of the 5 fluorides that have both values, where the mark was 5 of 6. No single step's measured barrier was found. RPBE has no dispersion term, so can put a state that dispersion binds, as it does a large adsorbed molecule, far too high. The methods' agreement is therefore also counted without it. A search with twice the effort and another seed led DFT to a highest saddle or a product over 0.1 eV lower in 8 of 28 repeated cases (by up to 1.19 eV), and to another sort of outcome in 3. On bare oxides alone, it found a lower one in 4 of 7. "], "members": [{"member": "Al", "note": "F* + Al(CH₃)₃ → CH₃* + AlF(CH₃)₂. Al goes to a bridging F that isn't bonded to that In atom. The Al–F bond is already made at the path's start, and its forming may have a barrier. In r²SCAN+rVV10 this path's own products lie 0.6 eV above the saddle. Its own record lists a doubt.", "r²SCAN+rVV10": 2.55, "HSE06-D3(BJ)": 2.57, "rev-vdW-DF2": 2.07, "RPBE": 1.17}, {"member": "In", "note": "F* + In(CH₃)₃ → CH₃* + InF(CH₃)₂. In goes to a bridging F of the same In atom. The In–F bond is already made at the path's start, and its forming may have a barrier. The barrier counts from a state in which one of the gas's ligands is also bonded to another metal atom than the reacting one, and so includes its release from there. In r²SCAN+rVV10 this path's own products lie 1.0 eV above the saddle. No path was converged up to one of its minima, so a higher saddle may lie there. Its own record lists a doubt.", "r²SCAN+rVV10": 2.32, "HSE06-D3(BJ)": 2.35, "rev-vdW-DF2": 1.87, "RPBE": 0.99}], "agreement": {"margin": 0.03, "all methods but RPBE": {"on_each_member's_sign": {"agree": 2, "disagree": 0}, "on_each_pair's_order": {"agree": 1, "disagree": 0}}, "all methods": {"on_each_member's_sign": {"agree": 2, "disagree": 0}, "on_each_pair's_order": {"agree": 1, "disagree": 0}}, "HSE06-D3(BJ) against r²SCAN+rVV10": {"on_each_member's_sign": {"agree": 2, "disagree": 0}, "on_each_pair's_order": {"agree": 1, "disagree": 0}, "mean_difference": 0.025, "mean_absolute_difference_as_percent_of_the_mean_size": 1.0, "mean_absolute_difference_in_changes_between_members_as_percent_of_their_mean_size": 4.3}, "rev-vdW-DF2 against r²SCAN+rVV10": {"on_each_member's_sign": {"agree": 2, "disagree": 0}, "on_each_pair's_order": {"agree": 1, "disagree": 0}, "mean_difference": -0.465, "mean_absolute_difference_as_percent_of_the_mean_size": 19.1, "mean_absolute_difference_in_changes_between_members_as_percent_of_their_mean_size": 13.0}, "RPBE against r²SCAN+rVV10": {"on_each_member's_sign": {"agree": 2, "disagree": 0}, "on_each_pair's_order": {"agree": 1, "disagree": 0}, "mean_difference": -1.35, "mean_absolute_difference_as_percent_of_the_mean_size": 55.6, "mean_absolute_difference_in_changes_between_members_as_percent_of_their_mean_size": 21.7}}}, {"quantity": "the saddle's energy from the gas, in eV", "methods_and_checks": ["A model of a step in thermal atomic layer etching. Materials and reagents are varied systematically, so this pair needn't be a known or workable etch. A star marks what is bound to the surface. Each gas is the one written molecule, though some would condense or form dimers, as those of Al and Ga do strongly. Plane-wave PAW DFT on slabs in the DFT code, with no zero-point terms. A learned potential proposed the structures, r²SCAN+rVV10 converged them, and any other method is a single point on those. This sort missed our check against the temperatures at which chlorosilanes begin to exchange Cl for F on fluoride powders, which tests only an order. Over 14 cases, the path's highest point over the free reagent in r²SCAN+rVV10 put 16 of 22 like pairs (73%) in the measured order, where the mark was 75% and chance gives 50%. No other reagent or sort of surface was tested. Si(CH₃)₄, which doesn't react, lay above SiCl₄ on 5 of the 5 fluorides that have both values, where the mark was 5 of 6. No single step's measured barrier was found. RPBE has no dispersion term, so can put a state that dispersion binds, as it does a large adsorbed molecule, far too high. The methods' agreement is therefore also counted without it. A search with twice the effort and another seed led DFT to a highest saddle or a product over 0.1 eV lower in 8 of 28 repeated cases (by up to 1.19 eV), and to another sort of outcome in 3. On bare oxides alone, it found a lower one in 4 of 7. "], "members": [{"member": "Al", "note": "F* + Al(CH₃)₃ → CH₃* + AlF(CH₃)₂. Al goes to a bridging F that isn't bonded to that In atom. The Al–F bond is already made at the path's start, and its forming may have a barrier. In r²SCAN+rVV10 this path's own products lie 0.6 eV above the saddle. Its own record lists a doubt.", "r²SCAN+rVV10": -0.65, "HSE06-D3(BJ)": -0.66, "rev-vdW-DF2": -0.36, "RPBE": 0.57}, {"member": "In", "note": "F* + In(CH₃)₃ → CH₃* + InF(CH₃)₂. In goes to a bridging F of the same In atom. The In–F bond is already made at the path's start, and its forming may have a barrier. The barrier counts from a state in which one of the gas's ligands is also bonded to another metal atom than the reacting one, and so includes its release from there. In r²SCAN+rVV10 this path's own products lie 1.0 eV above the saddle. No path was converged up to one of its minima, so a higher saddle may lie there. Its own record lists a doubt.", "r²SCAN+rVV10": -0.25, "HSE06-D3(BJ)": -0.24, "rev-vdW-DF2": -0.04, "RPBE": 0.95}], "agreement": {"margin": 0.03, "all methods but RPBE": {"on_each_member's_sign": {"agree": 2, "disagree": 0}, "on_each_pair's_order": {"agree": 1, "disagree": 0}}, "all methods": {"on_each_member's_sign": {"agree": 0, "disagree": 2}, "on_each_pair's_order": {"agree": 1, "disagree": 0}}, "HSE06-D3(BJ) against r²SCAN+rVV10": {"on_each_member's_sign": {"agree": 2, "disagree": 0}, "on_each_pair's_order": {"agree": 1, "disagree": 0}, "mean_difference": 0.0, "mean_absolute_difference_as_percent_of_the_mean_size": 2.2, "mean_absolute_difference_in_changes_between_members_as_percent_of_their_mean_size": 5.0}, "rev-vdW-DF2 against r²SCAN+rVV10": {"on_each_member's_sign": {"agree": 2, "disagree": 0}, "on_each_pair's_order": {"agree": 1, "disagree": 0}, "mean_difference": 0.25, "mean_absolute_difference_as_percent_of_the_mean_size": 55.6, "mean_absolute_difference_in_changes_between_members_as_percent_of_their_mean_size": 20.0}, "RPBE against r²SCAN+rVV10": {"on_each_member's_sign": {"agree": 0, "disagree": 2}, "on_each_pair's_order": {"agree": 1, "disagree": 0}, "mean_difference": 1.21, "mean_absolute_difference_as_percent_of_the_mean_size": 268.9, "mean_absolute_difference_in_changes_between_members_as_percent_of_their_mean_size": 5.0}}}, {"quantity": "the adsorption energy, in eV", "methods_and_checks": ["A model of a step in thermal atomic layer etching. Materials and reagents are varied systematically, so this pair needn't be a known or workable etch. A star marks what is bound to the surface. Each gas is the one written molecule, though some would condense or form dimers, as those of Al and Ga do strongly. Plane-wave PAW DFT on slabs in the DFT code, with no zero-point terms. A learned potential proposed the structures, r²SCAN+rVV10 converged them, and any other method is a single point on those. This sort missed our check against the temperatures at which chlorosilanes begin to exchange Cl for F on fluoride powders, which tests only an order. Over 14 cases, the path's highest point over the free reagent in r²SCAN+rVV10 put 16 of 22 like pairs (73%) in the measured order, where the mark was 75% and chance gives 50%. No other reagent or sort of surface was tested. Si(CH₃)₄, which doesn't react, lay above SiCl₄ on 5 of the 5 fluorides that have both values, where the mark was 5 of 6. No single step's measured barrier was found. RPBE has no dispersion term, so can put a state that dispersion binds, as it does a large adsorbed molecule, far too high. The methods' agreement is therefore also counted without it. A search with twice the effort and another seed led DFT to a highest saddle or a product over 0.1 eV lower in 8 of 28 repeated cases (by up to 1.19 eV), and to another sort of outcome in 3. On bare oxides alone, it found a lower one in 4 of 7. "], "members": [{"member": "Al", "note": "F* + Al(CH₃)₃ → CH₃* + AlF(CH₃)₂. The gas is bound as an adduct, by its Al to the surface's O. Its own record lists a doubt.", "r²SCAN+rVV10": -2.06, "HSE06-D3(BJ)": -2.09, "rev-vdW-DF2": -1.61, "RPBE": -0.37}, {"member": "In", "note": "F* + In(CH₃)₃ → CH₃* + InF(CH₃)₂. The gas is bound as an adduct, by its In to the surface's F. Its own record lists a doubt.", "r²SCAN+rVV10": -1.24, "HSE06-D3(BJ)": -1.24, "rev-vdW-DF2": -0.91, "RPBE": 0.21}], "agreement": {"margin": 0.03, "all methods but RPBE": {"on_each_member's_sign": {"agree": 2, "disagree": 0}, "on_each_pair's_order": {"agree": 1, "disagree": 0}}, "all methods": {"on_each_member's_sign": {"agree": 1, "disagree": 1}, "on_each_pair's_order": {"agree": 1, "disagree": 0}}, "HSE06-D3(BJ) against r²SCAN+rVV10": {"on_each_member's_sign": {"agree": 2, "disagree": 0}, "on_each_pair's_order": {"agree": 1, "disagree": 0}, "mean_difference": -0.015, "mean_absolute_difference_as_percent_of_the_mean_size": 0.9, "mean_absolute_difference_in_changes_between_members_as_percent_of_their_mean_size": 3.7}, "rev-vdW-DF2 against r²SCAN+rVV10": {"on_each_member's_sign": {"agree": 2, "disagree": 0}, "on_each_pair's_order": {"agree": 1, "disagree": 0}, "mean_difference": 0.39, "mean_absolute_difference_as_percent_of_the_mean_size": 23.6, "mean_absolute_difference_in_changes_between_members_as_percent_of_their_mean_size": 14.6}, "RPBE against r²SCAN+rVV10": {"on_each_member's_sign": {"agree": 1, "disagree": 1}, "on_each_pair's_order": {"agree": 1, "disagree": 0}, "mean_difference": 1.57, "mean_absolute_difference_as_percent_of_the_mean_size": 95.2, "mean_absolute_difference_in_changes_between_members_as_percent_of_their_mean_size": 29.3}}}, {"quantity": "the reaction energy, in eV", "methods_and_checks": ["A model of a step in thermal atomic layer etching. Materials and reagents are varied systematically, so this pair needn't be a known or workable etch. A star marks what is bound to the surface. Each gas is the one written molecule, though some would condense or form dimers, as those of Al and Ga do strongly. Plane-wave PAW DFT on slabs in the DFT code, with no zero-point terms. A learned potential proposed the structures, r²SCAN+rVV10 converged them, and any other method is a single point on those. This sort missed our check against the temperatures at which chlorosilanes begin to exchange Cl for F on fluoride powders, which tests only an order. Over 14 cases, the path's highest point over the free reagent in r²SCAN+rVV10 put 16 of 22 like pairs (73%) in the measured order, where the mark was 75% and chance gives 50%. No other reagent or sort of surface was tested. Si(CH₃)₄, which doesn't react, lay above SiCl₄ on 5 of the 5 fluorides that have both values, where the mark was 5 of 6. No single step's measured barrier was found. RPBE has no dispersion term, so can put a state that dispersion binds, as it does a large adsorbed molecule, far too high. The methods' agreement is therefore also counted without it. A search with twice the effort and another seed led DFT to a highest saddle or a product over 0.1 eV lower in 8 of 28 repeated cases (by up to 1.19 eV), and to another sort of outcome in 3. On bare oxides alone, it found a lower one in 4 of 7. "], "members": [{"member": "Al", "note": "F* + Al(CH₃)₃ → CH₃* + AlF(CH₃)₂. Its own record lists a doubt.", "r²SCAN+rVV10": -0.09, "HSE06-D3(BJ)": -0.19, "rev-vdW-DF2": -0.21, "RPBE": -0.03}, {"member": "In", "note": "F* + In(CH₃)₃ → CH₃* + InF(CH₃)₂. Its own record lists a doubt.", "r²SCAN+rVV10": 0.71, "HSE06-D3(BJ)": 0.63, "rev-vdW-DF2": 0.56, "RPBE": 0.7}], "agreement": {"margin": 0.03, "all methods but RPBE": {"on_each_member's_sign": {"agree": 2, "disagree": 0}, "on_each_pair's_order": {"agree": 1, "disagree": 0}}, "all methods": {"on_each_member's_sign": {"agree": 1, "disagree": 0, "too_close_to_tell": 1}, "on_each_pair's_order": {"agree": 1, "disagree": 0}}, "HSE06-D3(BJ) against r²SCAN+rVV10": {"on_each_member's_sign": {"agree": 2, "disagree": 0}, "on_each_pair's_order": {"agree": 1, "disagree": 0}, "mean_difference": -0.09, "mean_absolute_difference_as_percent_of_the_mean_size": 22.5, "mean_absolute_difference_in_changes_between_members_as_percent_of_their_mean_size": 2.5}, "rev-vdW-DF2 against r²SCAN+rVV10": {"on_each_member's_sign": {"agree": 2, "disagree": 0}, "on_each_pair's_order": {"agree": 1, "disagree": 0}, "mean_difference": -0.135, "mean_absolute_difference_as_percent_of_the_mean_size": 33.7, "mean_absolute_difference_in_changes_between_members_as_percent_of_their_mean_size": 3.7}, "RPBE against r²SCAN+rVV10": {"on_each_member's_sign": {"agree": 1, "disagree": 0, "too_close_to_tell": 1}, "on_each_pair's_order": {"agree": 1, "disagree": 0}, "mean_difference": 0.025, "mean_absolute_difference_as_percent_of_the_mean_size": 8.8, "mean_absolute_difference_in_changes_between_members_as_percent_of_their_mean_size": 8.8}}}]}